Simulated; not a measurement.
{"fragment": "SiH2I", "formula": "SiH2I", "covered_by": "Si*, 18 in the cell, or 15.6 a nm²", "face": "NiSi₂(111)", "about": "Part of a network of reactions for the thermal atomic layer deposition of NiSi2 on itself. The slab was cut from the crystal at rev-vdW-DF2's lattice (a = 5.437 Å), and is 10.9 Å thick, with its lowest 50% of atoms held and Si outermost. In rev-vdW-DF2 it had the lowest surface energy of 18 endings of 9 low-index faces that aren't polar, each in its smallest cell, at chemical potentials midway between those of the film's equilibria with its two neighbouring solids. In rev-vdW-DF2's tests of this slab with Cl, CO and an adatom, a finer k-mesh than the energies' moved an energy of adsorption by up to 0.02 eV (2.5%), a wider cell (where the site was the same) by 0.009 eV (1.1%), and more held layers by 0.01 eV (1.2%), where the percentages are of those energies' mean size.", "method": "Plane-wave PAW DFT in our DFT code. rev-vdW-DF2 made the structures and vibrations, from starts that learned potentials proposed, and r²SCAN+rVV10, optB88-vdW and RPBE are single points on those structures. optB88-vdW is close kin to rev-vdW-DF2, so their agreement shows little. RPBE has no dispersion, so it binds large fragments too weakly, to the slab and to each other. A star marks what is adsorbed. Energies are electronic, with no zero-point energy unless they say so. PET-MAD ran with D3 dispersion. The slab is Ni36Si72, with its lowest 54 atoms held, in a cell of 1.15 nm² by 30 Å, with a dipole correction. Its k-mesh is 2×2 shifted for structures and 3×3 shifted for energies, which are extrapolated from a Gaussian smearing of 0.2 eV. Each energy had a search for lower electronic states. rev-vdW-DF2's also tested for a magnet, and the other methods have spin only where it found one. In a bond or a structure the slab's atoms are marked (s) and the layer's (l), and z is from the slab's highest atom under the layer alone. Atoms count as bonded within 1.22 times the sum of their covalent radii plus 0.1 Å, and hollows of different stacking aren't told apart. Wavenumbers are with the slab held still, so by the reduced mass the stretch of a bond to one of its atoms is too low, by up to about half where that atom is much the lighter. The layer is held still too, so the stretch of a heavy atom's bond to one of its light atoms can be several times too low. The layer serves as the surface. Its atoms stay near their places in the lowest arrangement found in which all touch the slab, and none of the slab's moves by over about 1.8 Å. Each energy is taken against that layer alone. Whatever the equation names is added to the whole layer. Whether such a layer would form, or last at a process's temperature, isn't tested here.", "the_layer_alone_in_rev-vdW-DF2": {"copies_by_their_bonds": {"Si to 1 Ni and 3 Si": 9, "Si to 1 Si": 9}, "contacts_of_bonding_length_between_copies": {"Si–Si": 27}}, "known_errors": ["Against 9 binding energies of H, O and small molecules on Ru, Rh and Ir, derived from measurements, the mean absolute error was 0.33 eV (29% of the mean size) in rev-vdW-DF2, 0.49 (43%) in r²SCAN+rVV10, 0.33 (29%) in optB88-vdW and 0.29 (25%) in RPBE. In rev-vdW-DF2, all of them were too strong. RPBE's error is mostly that of NH₃ and two alkanes, which it binds too weakly or not at all. In rev-vdW-DF2, 7 differences between them of over 0.2 eV (0.61 on average) were 25% off, and 100% had the right sign. So rev-vdW-DF2 missed our pass mark (0.2 eV and 25%, with differences under 50% off and 85% right in sign). Trends between faces are barely tested. No measured case had a halogen, a precursor or a large ligand, or was on Mo or a compound.", "That check is of clean faces. Among spectators only two values were checked, water's binding among O on Ru and CO's barrier to burning among O on Rh (with 0.44 of a layer, against the measured 0.5), and the mean absolute error was 0.18 eV (20% of the mean size) in rev-vdW-DF2, 0.33 (37%) in r²SCAN+rVV10, 0.18 (21%) in optB88-vdW and 0.27 (30%) in RPBE. These are too few for a pass.", "A lower arrangement may exist. A fragment that is no step's reactant has seldom had such a start.", "Of 161 random states and tops on covered faces, a search twice as long from another seed found one lower by over 0.1 eV for 29 (18%), by 1.12 eV at most, and only a higher one for 25. It found one for 1 of the 2 that had none.", "In 14 random cases with no spin in the narrower cells, VASP's r²SCAN+rVV10 gave the saddles' heights over their two ends within 0.008 eV of this program's on average (1.0% of their mean size), and 0.04 eV at worst."], "search": "The learned potential PET-MAD relaxed 40 starts, and then 16 changes to the lowest. Another learned potential relaxed the lowest again, with more starts. DFT relaxed 2 of the proposed structures.", "reaction": "SiH4(g) + HI(g) → SiH2I* + 1.5 H2(g)", "its_energy_eV": {"covered": {"rev-vdW-DF2": -1.79, "r²SCAN+rVV10": -1.91, "optB88-vdW": -2.04, "RPBE": -1.18, "range": "0.86 eV, 50% of their mean size (0.25 eV without RPBE)", "signs": "agree"}, "clean": {"rev-vdW-DF2": -1.57, "r²SCAN+rVV10": -1.69, "optB88-vdW": -1.63, "RPBE": -0.93}}, "rise_from_the_clean_face_eV": {"rev-vdW-DF2": -0.22, "r²SCAN+rVV10": -0.22, "optB88-vdW": -0.42, "RPBE": -0.25, "range": "0.20 eV, 72% of their mean size (0.20 eV without RPBE)", "signs": "agree"}, "in_rev-vdW-DF2": {"bonded": "Si to 1 Si", "bonded_on_the_clean_face": "Si to 1 Si", "bonds_to_the_slab_Å": {"Si1–Si(l)": [2.35]}, "own_bonds_Å": {"Si1–H2": 1.49, "Si1–H3": 1.49, "Si1–I4": 2.49}, "bader_charge_e": -0.02, "bader_charges_e": {"Si1": 1.74, "H2": -0.63, "H3": -0.63, "I4": -0.5}, "work_function_eV": {"the_layer_alone": 4.77, "with_it": 4.47}, "wavenumbers_cm-1": "5 25 51 61 283 332 421 599 695 890 2141 2162", "structure_Å": "Si1 0.00 0.00 5.35; H2 -1.26 -0.44 6.01; H3 1.18 -0.59 6.05; I4 0.14 2.47 5.60; Si(l) 0.01 -0.36 3.02"}, "doubts": ["Some of these results are doubtful; see the notes after them."], "notes_on_the_results": {"doubts": ["SiH2I* moves an atom of the slab or the layer by 1.36 Å, so it doesn't simply lie on the face as that was cut."]}, "run_times": ["a search for a fragment's layers with the learned potential PET-MAD (129 atoms): 3,088 s on 16 vCPUs (AMD EPYC).", "anneals by molecular dynamics, and relaxations with a learned potential, and not DFT (126 atoms): 99 s on one shared H100.", "relaxations with a learned potential, and not DFT, 2 runs (126 to 130 atoms): 1 to 16 s each on one shared H100.", "rev-vdW-DF2 relaxation of a slab in our DFT code, 4 runs (126 to 130 atoms): 76 to 196 s each on 16 vCPUs (AMD EPYC, Intel Xeon).", "rev-vdW-DF2 single point on a slab in our DFT code, with a search for lower electronic states, 4 runs (126 to 130 atoms): 62 to 525 s each on 16 vCPUs (AMD EPYC, Intel Xeon).", "a search for a fragment's poses with the learned potential PET-MAD (130 atoms): 354 s on 16 vCPUs (AMD EPYC).", "r²SCAN+rVV10 single point on a slab in our DFT code, with a search for lower electronic states, 2 runs (126 to 130 atoms): 304 to 443 s each on 16 vCPUs (Intel Xeon).", "optB88-vdW single point on a slab in our DFT code, with a search for lower electronic states, 2 runs (126 to 130 atoms): 82 to 143 s each on 16 vCPUs (AMD EPYC, Intel Xeon).", "RPBE single point on a slab in our DFT code, with a search for lower electronic states, 2 runs (126 to 130 atoms): 53 to 157 s each on 16 vCPUs (AMD EPYC, Intel Xeon).", "rev-vdW-DF2 force constants of an adsorbate by finite differences in our DFT code (130 atoms): 414 s on 16 vCPUs (AMD EPYC)."]}